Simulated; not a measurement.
{"formula": "Y2Zn7Ga", "space_group": "P-4m2", "property": "Bader charges", "method": {"name": "r²SCAN, with Bader's analysis of the density", "program": "our DFT code", "known_error": "In our tests on over 100 crystals, our DFT code's and VASP's mean charges of an element differed by 0.01 e in the median, and by about 0.3 e at most, in perchlorates, where our DFT code's match a calculation with all the electrons."}, "notes": ["Sites are numbered by element in the order of the structure's list, and are given only where an element's atoms differ by 0.05 e or more.", "A Bader charge is not an oxidation state: in a salt it's usually smaller, and in an alloy it also counts how the atoms share the space.", "Our own script averages the atoms' charges, and gives any maximum of the density on a bond between two like atoms of a non-metal or metalloid to those atoms.", "Electrons between the atoms, as in an electride, count as an atom's unless the density has a maximum there."], "values": {"mean_charges_e": {"Y": 1.7, "Zn": -0.43, "Ga": -0.35}, "charges_of_unlike_sites_e": {"Zn1": -0.3, "Zn2": -0.29, "Zn3": -0.23, "Zn4": -0.55, "Zn5": -0.56}, "mean_basin_volumes_Å3": {"Y": 16.7, "Zn": 17.8, "Ga": 19.1}}, "structure": {"cell": {"a": 4.122, "c": 10.423}, "sites": [["Y", "2g", 0, 0.5, 0.2486], ["Zn", "1a", 0, 0, 0], ["Zn", "1b", 0.5, 0.5, 0], ["Zn", "1c", 0.5, 0.5, 0.5], ["Zn", "2g", 0, 0.5, 0.6375], ["Zn", "2g", 0, 0.5, 0.8664], ["Ga", "1d", 0, 0, 0.5]], "relaxed_in": "r²SCAN", "starting_structure": "a calculated one from the Alexandria database"}, "ground_state": {"method": "r²SCAN", "program": "our DFT code", "energy_above_hull_meV_per_atom": 30, "magnetic_order": "none"}, "run_times": {"this_property": ["Our DFT code, r²SCAN single point with Bader charges (10 atoms, 486 k-points): 46 s on 4 vCPUs (AMD EPYC)."]}}